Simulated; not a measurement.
{"pair": "Cr–Rh", "atomic_numbers": [24, 45], "series": ["Short-range repulsion between Cr and another atom", "Short-range repulsion between Rh and another atom"], "about": "The energy of two neutral atoms as they're pushed together, over that of the separate atoms in the same method. It sets how an ion scatters and slows in plasma etching, sputtering and implantation. Each value is that of the lowest electronic state found with the nuclei at rest. A real collision can be too fast to stay in that state, and can eject electrons, and in a solid the neighbours change the last few eV.", "method": "All-electron calculations in PySCF, spin-unrestricted, with scalar relativity (spin-free X2C), Gaussian nuclei, density fitting and no spin–orbit coupling. The basis is Dyall's uncontracted all-electron triple-zeta one, to which we added even-tempered diffuse functions, and d and f functions in its gaps. It has no counterpoise correction. Of the functionals, r²SCAN is the main one, and only ωB97M-V has a term for dispersion.", "search": "At each distance r²SCAN searched the spins and the numbers of filled σ, π, δ and φ orbitals, in the like double-zeta basis, with real orbitals and the symmetry C2v. It moved one electron at a time, tried the neighbouring distances' configurations and orbitals, and tried opposite spins on the two atoms. The other methods ranked up to twelve of its configurations within 2 eV of its lowest, in that basis. Its own lowest few and each of theirs were then run in the triple-zeta basis, where each method gives its lowest. They all start from r²SCAN's orbitals, so they can miss a state that it puts higher or lacks, as where Hartree–Fock would part the two spins further, or slide into another of the same symmetry. No solution's stability was tested, so one may be a saddle point, and too high. For each free atom, up to eight within 2 eV were run in every method. A d-block atom was also run from every high-spin filling of its s and d orbitals, and of their hybrids. Under about 100 eV, Hartree–Fock then made a like search of its own for the pair, and gives the lower of its two results. MP2 and CCSD(T) weren't run on that search's states.", "correlated_methods": "CCSD(T) is unrestricted MP2 in the triple-zeta basis, plus the difference between CCSD(T) and MP2 in the double-zeta one, without its highest empty orbitals. For the pair it's the lowest over the configurations that are lowest in r²SCAN, ωB97M-V or MP2. A run with an amplitude over 0.6 has broken down, and isn't counted, for the pair or for an atom. CCSD(T) also needs the same Hartree–Fock determinant in both bases. So under 100 eV it isn't given where a jump in the difference between their MP2 correlation energies suggests otherwise, as at about 0.2% of points. MP2 and CCSD(T) correlate the outer 31 of the 69 electrons, and are given only at distances where a gap still lies between those and the rest. In MP2 tests of four heavy pairs that freeze shallow shells, that raised the repulsion by up to 4% at 20 to 110 eV, and by up to 16% at a few eV.", "formulas": "ZBL, Kr–C and Molière aren't calculations of this pair. They're the general screened Coulomb formulas that simulators of sputtering and implantation use, with the last two on Firsov's screening length, as in SDTrimSP's manual (Mutzke et al., report IPP 2019-02).", "numerical_checks": "A sample of 89 pairs was searched again, about twice as widely. Atoms with open d shells are the hardest to search, and there is one such atom in 39 of those pairs, and two in 14. Of the sample's 1845 distances, the second search was over 0.05 eV lower at 5 (at worst by 0.08 eV, for Mg–La at 2.2 Å, or 4% of its energy of 2.11 eV), and the first at 4 (at worst by 0.12 eV, for Br–Zr at 2 Å, or 7.1% of its energy of -1.67 eV). At 24 test geometries of 12 pairs, a much finer grid, exact integrals on the same density, and dropping fewer nearly dependent functions each moved r²SCAN's repulsion by at most 0.004 eV, and at most 0.7%.", "lab_check": "This sort of pair hasn't been checked against measurements, which we have only for pairs of noble gases. Pairs of noble gases missed our check against 26 curves of 14 pairs, which were fitted to the scattering of fast beams between 1954 and 1974, and mostly come from one review (Leonas, Sov. Phys. Usp. 15, 266 (1973)). At the middles of those curves, from 0.4 to 78 eV, r²SCAN's closest approach is off by a mean 5.4% (the mark was 5%, the signed mean is +3.7% and the worst 13%), CCSD(T)'s by 5.4% and the ZBL formula's by 9.7%. In its changes between pairs, of a mean 0.61 Å, r²SCAN is off by 21% (the mark was a third), with the right sign in 219 of the 222 over 0.1 Å.", "doubts": ["Some of these results are doubtful; see the notes after them."], "free_atoms_in_r²SCAN": {"Cr": {"spin": 6, "highest_filled_level_eV": -3.82}, "Rh": {"spin": 3, "highest_filled_level_eV": -4.94, "spin_in_other_methods": {"LDA": 1, "MP2": 1}}}, "energies_eV": [{"distance_Å": 0.25, "r²SCAN": 10993.1, "LDA": 10967.5, "PBE0": 10987.0, "ωB97M-V": 10992.0, "Hartree–Fock": 11003.6, "ZBL": 11084.0, "Kr–C": 10825.4, "Molière": 10866.8}, {"distance_Å": 0.3, "r²SCAN": 7147.5, "LDA": 7127.3, "PBE0": 7143.2, "ωB97M-V": 7146.6, "Hartree–Fock": 7157.0, "MP2": 7152.6, "CCSD(T)": 7153.4, "ZBL": 7170.1, "Kr–C": 7043.1, "Molière": 7331.8}, {"distance_Å": 0.35, "r²SCAN": 4787.5, "LDA": 4771.3, "PBE0": 4784.7, "ωB97M-V": 4787.1, "Hartree–Fock": 4796.2, "MP2": 4790.2, "CCSD(T)": 4791.5, "ZBL": 4842.6, "Kr–C": 4772.6, "Molière": 5176.2}, {"distance_Å": 0.4, "r²SCAN": 3340.2, "LDA": 3326.4, "PBE0": 3338.2, "ωB97M-V": 3340.0, "Hartree–Fock": 3348.8, "MP2": 3342.0, "CCSD(T)": 3343.6, "ZBL": 3382.7, "Kr–C": 3336.4, "Molière": 3772.3}, {"distance_Å": 0.45, "r²SCAN": 2394.4, "LDA": 2382.1, "PBE0": 2392.5, "ωB97M-V": 2394.3, "Hartree–Fock": 2401.8, "MP2": 2396.0, "CCSD(T)": 2397.2, "ZBL": 2427.7, "Kr–C": 2391.5, "Molière": 2812.8}, {"distance_Å": 0.5, "r²SCAN": 1759.4, "LDA": 1748.6, "PBE0": 1757.8, "ωB97M-V": 1759.5, "Hartree–Fock": 1766.3, "MP2": 1760.9, "CCSD(T)": 1762.0, "ZBL": 1781.3, "Kr–C": 1750.2, "Molière": 2133.0}, {"distance_Å": 0.6, "r²SCAN": 985.4, "LDA": 977.3, "PBE0": 984.2, "ωB97M-V": 985.4, "Hartree–Fock": 991.2, "MP2": 986.1, "CCSD(T)": 987.4, "ZBL": 1010.1, "Kr–C": 985.6, "Molière": 1271.0}, {"distance_Å": 0.7, "r²SCAN": 537.5, "LDA": 531.7, "PBE0": 536.7, "ωB97M-V": 537.5, "Hartree–Fock": 541.5, "MP2": 536.8, "CCSD(T)": 537.9, "ZBL": 603.6, "Kr–C": 584.7, "Molière": 782.5}, {"distance_Å": 0.8, "r²SCAN": 302.6, "LDA": 298.1, "PBE0": 302.2, "ωB97M-V": 302.7, "Hartree–Fock": 306.9, "MP2": 301.4, "CCSD(T)": 302.8, "ZBL": 374.9, "Kr–C": 360.6, "Molière": 492.6}, {"distance_Å": 0.9, "r²SCAN": 176.7, "LDA": 172.8, "PBE0": 176.6, "ωB97M-V": 176.9, "Hartree–Fock": 181.7, "MP2": 175.1, "CCSD(T)": 176.9, "ZBL": 240.0, "Kr–C": 229.0, "Molière": 315.2}, {"distance_Å": 1.0, "r²SCAN": 105.1, "LDA": 101.4, "PBE0": 105.0, "ωB97M-V": 105.3, "Hartree–Fock": 110.8, "MP2": 103.2, "CCSD(T)": 105.2, "ZBL": 157.5, "Kr–C": 148.7, "Molière": 204.3}, {"distance_Å": 1.1, "r²SCAN": 62.28, "LDA": 58.76, "PBE0": 62.38, "ωB97M-V": 62.52, "Hartree–Fock": 68.47, "MP2": 59.9, "CCSD(T)": 62.26, "ZBL": 105.5, "Kr–C": 98.24, "Molière": 133.7}, {"distance_Å": 1.2, "r²SCAN": 36.09, "LDA": 32.67, "PBE0": 36.35, "ωB97M-V": 36.38, "Hartree–Fock": 42.82, "MP2": 33.22, "CCSD(T)": 35.91, "ZBL": 72.06, "Kr–C": 65.75, "Molière": 88.29}, {"distance_Å": 1.3, "r²SCAN": 20.18, "LDA": 16.86, "PBE0": 20.61, "ωB97M-V": 20.58, "Hartree–Fock": 27.45, "MP2": 16.94, "CCSD(T)": 19.93, "ZBL": 50.05, "Kr–C": 44.45, "Molière": 58.69}, {"distance_Å": 1.4, "r²SCAN": 10.75, "LDA": 7.523, "PBE0": 11.34, "ωB97M-V": 11.29, "Hartree–Fock": 18.36, "MP2": 7.395, "CCSD(T)": 10.43, "ZBL": 35.3, "Kr–C": 30.31, "Molière": 39.25}, {"distance_Å": 1.5, "r²SCAN": 5.288, "LDA": 2.165, "PBE0": 6.023, "ωB97M-V": 5.98, "Hartree–Fock": 12.69, "MP2": 2.873, "CCSD(T)": 5.008, "ZBL": 25.25, "Kr–C": 20.8, "Molière": 26.38}, {"distance_Å": 1.6, "r²SCAN": 1.997, "LDA": -0.857, "PBE0": 2.692, "ωB97M-V": 2.679, "Hartree–Fock": 8.973, "MP2": 1.363, "CCSD(T)": 1.993, "ZBL": 18.3, "Kr–C": 14.35, "Molière": 17.81}, {"distance_Å": 1.8, "r²SCAN": -0.954, "LDA": -3.551, "PBE0": -0.262, "ωB97M-V": -0.336, "Hartree–Fock": 4.795, "MP2": -0.472, "CCSD(T)": -1.058, "ZBL": 9.954, "Kr–C": 6.926, "Molière": 8.211}, {"distance_Å": 2.0, "r²SCAN": -1.617, "LDA": -3.879, "PBE0": -1.026, "ωB97M-V": -1.156, "Hartree–Fock": 2.348, "MP2": -0.529, "CCSD(T)": -1.626, "ZBL": 5.631, "Kr–C": 3.388, "Molière": 3.833}], "closest_approach": {"about": "The turning point of a head-on collision with that energy in the centre-of-mass frame, by interpolating each method's energies.", "values": [{"energy_eV": 1, "distance_Å": {"r²SCAN": 1.645, "LDA": 1.532, "PBE0": 1.683, "ωB97M-V": 1.681, "MP2": 1.624, "CCSD(T)": 1.643, "ZBL": 2.675, "Kr–C": 2.348, "Molière": 2.359}, "formulas'_errors_in_%_of_r²SCAN's_distance": {"ZBL": 62.7, "Kr–C": 42.8, "Molière": 43.4}, "of_the_methods_but_Hartree–Fock": {"spread_in_%_of_r²SCAN's_distance": 9.2, "against_ZBL": "all stop the atoms closer together"}}, {"energy_eV": 3, "distance_Å": {"r²SCAN": 1.563, "LDA": 1.48, "PBE0": 1.588, "ωB97M-V": 1.587, "Hartree–Fock": 1.934, "MP2": 1.495, "CCSD(T)": 1.561, "ZBL": 2.235, "Kr–C": 2.034, "Molière": 2.065}, "formulas'_errors_in_%_of_r²SCAN's_distance": {"ZBL": 43.0, "Kr–C": 30.2, "Molière": 32.1}, "of_the_methods_but_Hartree–Fock": {"spread_in_%_of_r²SCAN's_distance": 6.9, "against_ZBL": "all stop the atoms closer together"}}, {"energy_eV": 10, "distance_Å": {"r²SCAN": 1.411, "LDA": 1.368, "PBE0": 1.421, "ωB97M-V": 1.42, "Hartree–Fock": 1.568, "MP2": 1.365, "CCSD(T)": 1.406, "ZBL": 1.798, "Kr–C": 1.699, "Molière": 1.749}, "formulas'_errors_in_%_of_r²SCAN's_distance": {"ZBL": 27.5, "Kr–C": 20.4, "Molière": 23.9}, "of_the_methods_but_Hartree–Fock": {"spread_in_%_of_r²SCAN's_distance": 3.9, "against_ZBL": "all stop the atoms closer together"}}, {"energy_eV": 30, "distance_Å": {"r²SCAN": 1.233, "LDA": 1.214, "PBE0": 1.234, "ωB97M-V": 1.234, "Hartree–Fock": 1.279, "MP2": 1.216, "CCSD(T)": 1.231, "ZBL": 1.448, "Kr–C": 1.403, "Molière": 1.468}, "formulas'_errors_in_%_of_r²SCAN's_distance": {"ZBL": 17.5, "Kr–C": 13.8, "Molière": 19.1}, "of_the_methods_but_Hartree–Fock": {"spread_in_%_of_r²SCAN's_distance": 1.7, "against_ZBL": "all stop the atoms closer together"}}, {"energy_eV": 100, "distance_Å": {"r²SCAN": 1.01, "LDA": 1.003, "PBE0": 1.009, "ωB97M-V": 1.01, "Hartree–Fock": 1.021, "MP2": 1.006, "CCSD(T)": 1.01, "ZBL": 1.114, "Kr–C": 1.096, "Molière": 1.17}, "formulas'_errors_in_%_of_r²SCAN's_distance": {"ZBL": 10.3, "Kr–C": 8.5, "Molière": 15.9}, "of_the_methods_but_Hartree–Fock": {"spread_in_%_of_r²SCAN's_distance": 0.7, "against_ZBL": "all stop the atoms closer together"}}, {"energy_eV": 300, "distance_Å": {"r²SCAN": 0.802, "LDA": 0.799, "PBE0": 0.801, "ωB97M-V": 0.802, "Hartree–Fock": 0.804, "MP2": 0.801, "CCSD(T)": 0.802, "ZBL": 0.849, "Kr–C": 0.84, "Molière": 0.911}, "formulas'_errors_in_%_of_r²SCAN's_distance": {"ZBL": 5.9, "Kr–C": 4.8, "Molière": 13.7}, "of_the_methods_but_Hartree–Fock": {"spread_in_%_of_r²SCAN's_distance": 0.4, "against_ZBL": "all stop the atoms closer together"}}, {"energy_eV": 1000, "distance_Å": {"r²SCAN": 0.597, "LDA": 0.596, "PBE0": 0.597, "ωB97M-V": 0.597, "Hartree–Fock": 0.598, "MP2": 0.598, "CCSD(T)": 0.598, "ZBL": 0.602, "Kr–C": 0.597, "Molière": 0.649}, "formulas'_errors_in_%_of_r²SCAN's_distance": {"ZBL": 0.7, "Kr–C": 0.0, "Molière": 8.6}, "of_the_methods_but_Hartree–Fock": {"spread_in_%_of_r²SCAN's_distance": 0.3, "against_ZBL": "all stop the atoms closer together"}}, {"energy_eV": 3000, "distance_Å": {"r²SCAN": 0.4157, "LDA": 0.4151, "PBE0": 0.4156, "ωB97M-V": 0.4157, "Hartree–Fock": 0.4161, "MP2": 0.4158, "CCSD(T)": 0.4159, "ZBL": 0.4177, "Kr–C": 0.4156, "Molière": 0.4387}, "formulas'_errors_in_%_of_r²SCAN's_distance": {"ZBL": 0.5, "Kr–C": 0.0, "Molière": 5.5}, "of_the_methods_but_Hartree–Fock": {"spread_in_%_of_r²SCAN's_distance": 0.2, "against_ZBL": "all stop the atoms closer together"}}]}, "momentum_transfer_cross_section": {"about": "The classical scattering integral of 1 − cos θ over the impact area, at that energy in the centre-of-mass frame, by our own quadrature. A calculated curve counts only where it's positive, so the pair's attraction is left out. The nuclear stopping is the energy that the moving atom loses to one at rest, integrated over the impact area, and so is that area times half its loss in a head-on collision. It's for the elements' mean masses, and leaves out electronic stopping.", "values": [{"energy_eV": 100, "area_Å²": {"r²SCAN": 3.66, "LDA": 3.61, "PBE0": 3.65, "ωB97M-V": 3.66, "MP2": 3.62, "CCSD(T)": 3.66, "ZBL": 4.57, "Kr–C": 4.4, "Molière": 4.94}, "formulas'_errors_in_%_of_r²SCAN's_area": {"ZBL": 24.9, "Kr–C": 20.2, "Molière": 35.1}, "nuclear_stopping": {"Cr on Rh": {"energy_in_the_laboratory_eV": 151, "eV_Å²": {"r²SCAN": 246.0, "ZBL": 307.0}}, "Rh on Cr": {"energy_in_the_laboratory_eV": 298, "eV_Å²": {"r²SCAN": 486.0, "ZBL": 607.0}}}}, {"energy_eV": 300, "area_Å²": {"r²SCAN": 2.38, "LDA": 2.36, "PBE0": 2.37, "ωB97M-V": 2.38, "MP2": 2.37, "CCSD(T)": 2.38, "ZBL": 2.73, "Kr–C": 2.67, "Molière": 3.11}, "formulas'_errors_in_%_of_r²SCAN's_area": {"ZBL": 14.9, "Kr–C": 12.3, "Molière": 30.7}, "nuclear_stopping": {"Cr on Rh": {"energy_in_the_laboratory_eV": 452, "eV_Å²": {"r²SCAN": 479.0, "ZBL": 550.0}}, "Rh on Cr": {"energy_in_the_laboratory_eV": 894, "eV_Å²": {"r²SCAN": 947.0, "ZBL": 1090.0}}}}, {"energy_eV": 1000, "area_Å²": {"r²SCAN": 1.36, "LDA": 1.36, "PBE0": 1.36, "ωB97M-V": 1.36, "MP2": 1.36, "CCSD(T)": 1.36, "ZBL": 1.43, "Kr–C": 1.4, "Molière": 1.67}, "formulas'_errors_in_%_of_r²SCAN's_area": {"ZBL": 5.0, "Kr–C": 3.3, "Molière": 22.6}, "nuclear_stopping": {"Cr on Rh": {"energy_in_the_laboratory_eV": 1505, "eV_Å²": {"r²SCAN": 913.0, "ZBL": 959.0}}, "Rh on Cr": {"energy_in_the_laboratory_eV": 2979, "eV_Å²": {"r²SCAN": 1810.0, "ZBL": 1900.0}}}}, {"energy_eV": 3000, "area_Å²": {"r²SCAN": 0.716, "LDA": 0.714, "PBE0": 0.716, "ωB97M-V": 0.716, "MP2": 0.717, "CCSD(T)": 0.717, "ZBL": 0.72, "Kr–C": 0.712, "Molière": 0.821}, "formulas'_errors_in_%_of_r²SCAN's_area": {"ZBL": 0.5, "Kr–C": -0.6, "Molière": 14.6}, "nuclear_stopping": {"Cr on Rh": {"energy_in_the_laboratory_eV": 4516, "eV_Å²": {"r²SCAN": 1440.0, "ZBL": 1450.0}}, "Rh on Cr": {"energy_in_the_laboratory_eV": 8937, "eV_Å²": {"r²SCAN": 2850.0, "ZBL": 2870.0}}}}]}, "electronic_states": {"about": "In r²SCAN. The screening is the energy as a share of the bare nuclei's repulsion. The spin is the excess of electrons with one spin over those with the other, or 2S. Where S² is well over S(S + 1), the determinant mixes several spin states, and its spin needn't be the true ground state's. Other methods' spins are given where their lowest configuration's differs. A dipole is positive if the second atom's end is. The next configuration's energy is over the lowest's, and is given only where one that was run lies within 1 eV. It has to differ in its numbers of σ, π, δ or φ electrons, or of doubly filled orbitals.", "values": [{"distance_Å": 0.25, "screening": 0.177, "electrons": "28 σ, 28 π, 12 δ, 1 φ", "spin": 1, "S²": 0.75, "highest_filled_level_eV": -2.43, "dipole_D": -0.29, "starts_tried": 11}, {"distance_Å": 0.3, "screening": 0.138, "electrons": "29 σ, 28 π, 12 δ", "spin": 1, "S²": 0.76, "highest_filled_level_eV": -4.1, "dipole_D": 0.9, "starts_tried": 6}, {"distance_Å": 0.35, "screening": 0.108, "electrons": "29 σ, 28 π, 12 δ", "spin": 1, "S²": 0.76, "highest_filled_level_eV": -3.78, "dipole_D": 0.61, "starts_tried": 6}, {"distance_Å": 0.4, "screening": 0.0859, "electrons": "29 σ, 28 π, 12 δ", "spin": 1, "S²": 0.76, "highest_filled_level_eV": -3.52, "dipole_D": 0.41, "starts_tried": 6}, {"distance_Å": 0.45, "screening": 0.0693, "electrons": "29 σ, 28 π, 12 δ", "spin": 1, "S²": 0.75, "highest_filled_level_eV": -3.53, "dipole_D": 0.5, "next_configuration_eV": 0.53, "starts_tried": 15}, {"distance_Å": 0.5, "screening": 0.0566, "electrons": "29 σ, 28 π, 12 δ", "spin": 1, "S²": 0.75, "highest_filled_level_eV": -3.38, "dipole_D": 1.17, "spin_in_other_methods": {"Hartree–Fock": 3}, "next_configuration_eV": 0.38, "starts_tried": 20}, {"distance_Å": 0.6, "screening": 0.038, "electrons": "30 σ, 29 π, 10 δ", "spin": 3, "S²": 3.8, "highest_filled_level_eV": -3.73, "dipole_D": -2.06, "spin_in_other_methods": {"Hartree–Fock": "5, though it failed on another state, which may be lower"}, "next_configuration_eV": 0.36, "starts_tried": 21}, {"distance_Å": 0.7, "screening": 0.0242, "electrons": "30 σ, 30 π, 9 δ", "spin": 3, "S²": 3.78, "highest_filled_level_eV": -4.01, "dipole_D": -1.66, "next_configuration_eV": 0.26, "starts_tried": 29}, {"distance_Å": 0.8, "screening": 0.0156, "electrons": "30 σ, 30 π, 9 δ", "spin": 3, "S²": 3.8, "highest_filled_level_eV": -4.11, "dipole_D": -1.58, "next_configuration_eV": 0.5, "starts_tried": 25}, {"distance_Å": 0.9, "screening": 0.0102, "electrons": "30 σ, 30 π, 9 δ", "spin": 3, "S²": 3.82, "highest_filled_level_eV": -4.26, "dipole_D": -1.64, "next_configuration_eV": 0.18, "starts_tried": 27}, {"distance_Å": 1.0, "screening": 0.00676, "electrons": "30 σ, 29 π, 10 δ", "spin": 3, "S²": 3.79, "highest_filled_level_eV": -3.35, "dipole_D": -2.08, "next_configuration_eV": 0.3, "starts_tried": 23}, {"distance_Å": 1.1, "screening": 0.00441, "electrons": "30 σ, 29 π, 10 δ", "spin": 3, "S²": 3.83, "highest_filled_level_eV": -3.39, "dipole_D": -1.79, "next_configuration_eV": 0.08, "starts_tried": 19}, {"distance_Å": 1.2, "screening": 0.00278, "electrons": "31 σ, 28 π, 10 δ", "spin": 3, "S²": 3.76, "highest_filled_level_eV": -3.58, "dipole_D": -0.62, "next_configuration_eV": 0.16, "starts_tried": 38}, {"distance_Å": 1.3, "screening": 0.00169, "electrons": "31 σ, 28 π, 10 δ", "spin": 3, "S²": 3.76, "highest_filled_level_eV": -3.65, "dipole_D": -0.73, "next_configuration_eV": 0.36, "starts_tried": 49}, {"distance_Å": 1.4, "screening": 0.000968, "electrons": "31 σ, 28 π, 10 δ", "spin": 3, "S²": 3.77, "highest_filled_level_eV": -3.71, "dipole_D": -0.8, "next_configuration_eV": 0.38, "starts_tried": 51}, {"distance_Å": 1.5, "screening": 0.00051, "electrons": "31 σ, 28 π, 10 δ", "spin": 3, "S²": 3.78, "highest_filled_level_eV": -3.74, "dipole_D": -0.94, "next_configuration_eV": 0.12, "starts_tried": 35}, {"distance_Å": 1.6, "screening": 0.000205, "electrons": "30 σ, 29 π, 10 δ", "spin": 3, "S²": 3.94, "highest_filled_level_eV": -3.16, "dipole_D": -0.34, "spin_in_other_methods": {"MP2": 1}, "next_configuration_eV": 0.18, "starts_tried": 35}, {"distance_Å": 1.8, "screening": -0.00011, "electrons": "30 σ, 29 π, 10 δ", "spin": 3, "S²": 4.02, "highest_filled_level_eV": -3.79, "dipole_D": -0.64, "spin_in_other_methods": {"MP2": 1}, "next_configuration_eV": 0.31, "starts_tried": 38}, {"distance_Å": 2.0, "screening": -0.000208, "electrons": "30 σ, 29 π, 10 δ", "spin": 3, "S²": 4.46, "highest_filled_level_eV": -4.19, "dipole_D": -1.02, "spin_in_other_methods": {"MP2": 5}, "next_configuration_eV": 0.21, "starts_tried": 35}]}, "convergence_with_the_basis": [{"distance_Å": 0.4, "r²SCAN_eV": {"double_zeta": 3377.8, "triple_zeta": 3340.2, "quadruple_zeta": 3335.6}, "triple_over_quadruple_in_%": 0.1}, {"distance_Å": 0.8, "r²SCAN_eV": {"double_zeta": 309.2, "triple_zeta": 302.6, "quadruple_zeta": 301.4}, "triple_over_quadruple_in_%": 0.4}, {"distance_Å": 1.2, "r²SCAN_eV": {"double_zeta": 37.0, "triple_zeta": 36.09, "quadruple_zeta": 35.97}, "triple_over_quadruple_in_%": 0.3}, {"distance_Å": 1.6, "r²SCAN_eV": {"double_zeta": 2.069, "triple_zeta": 1.997, "quadruple_zeta": 1.997}, "triple_over_quadruple_in_%": 0.0}], "against_VASP": {"about": "How close VASP's PAW files can come. These are other runs than those above: r²SCAN without spin and with Fermi smearing of 0.3 eV, for the pair and its atoms, so that both codes treat spin and occupations alike. The values are free energies. VASP had its PBE-made files, a cubic box of 11 Å and the stated cutoff. Its error is against PySCF with all electrons, and includes those of its frozen cores, its overlapping spheres, its cutoff and its box, and that of PySCF's basis. The box's reached 3.5% in tests with Cs, at 3 eV. VASP's error is given as a percentage only where the all-electron repulsion is over 3 eV. A null is a run that didn't converge or finish, as VASP's may not where its spheres overlap far.", "values": [{"distance_Å": 0.9, "all_electrons_eV": 171.7, "VASP_eV": {"Cr and Rh at 400 eV": 36.74, "Cr_pv and Rh_pv at 400 eV": 173.9, "Cr_sv_GW and Rh_sv_GW at 900 eV": 234.8}, "error_in_%": {"Cr and Rh at 400 eV": -78.6, "Cr_pv and Rh_pv at 400 eV": 1.3, "Cr_sv_GW and Rh_sv_GW at 900 eV": 36.8}}, {"distance_Å": 1.0, "all_electrons_eV": 100.1, "VASP_eV": {"Cr and Rh at 400 eV": 14.46, "Cr_pv and Rh_pv at 400 eV": 94.93, "Cr_sv_GW and Rh_sv_GW at 900 eV": 127.8}, "error_in_%": {"Cr and Rh at 400 eV": -85.6, "Cr_pv and Rh_pv at 400 eV": -5.2, "Cr_sv_GW and Rh_sv_GW at 900 eV": 27.7}}, {"distance_Å": 1.1, "all_electrons_eV": 57.4, "VASP_eV": {"Cr and Rh at 400 eV": 3.372, "Cr_pv and Rh_pv at 400 eV": 51.41, "Cr_sv_GW and Rh_sv_GW at 900 eV": 68.26}, "error_in_%": {"Cr and Rh at 400 eV": -94.1, "Cr_pv and Rh_pv at 400 eV": -10.4, "Cr_sv_GW and Rh_sv_GW at 900 eV": 18.9}}, {"distance_Å": 1.2, "all_electrons_eV": 31.3, "VASP_eV": {"Cr and Rh at 400 eV": -1.23, "Cr_pv and Rh_pv at 400 eV": 27.93, "Cr_sv_GW and Rh_sv_GW at 900 eV": 35.67}, "error_in_%": {"Cr and Rh at 400 eV": -103.9, "Cr_pv and Rh_pv at 400 eV": -10.8, "Cr_sv_GW and Rh_sv_GW at 900 eV": 14.0}}, {"distance_Å": 1.3, "all_electrons_eV": 15.45, "VASP_eV": {"Cr and Rh at 400 eV": -2.692, "Cr_pv and Rh_pv at 400 eV": 14.73, "Cr_sv_GW and Rh_sv_GW at 900 eV": 17.24}, "error_in_%": {"Cr and Rh at 400 eV": -117.4, "Cr_pv and Rh_pv at 400 eV": -4.6, "Cr_sv_GW and Rh_sv_GW at 900 eV": 11.6}}, {"distance_Å": 1.4, "all_electrons_eV": 6.042, "VASP_eV": {"Cr and Rh at 400 eV": -3.093, "Cr_pv and Rh_pv at 400 eV": 6.838, "Cr_sv_GW and Rh_sv_GW at 900 eV": 6.73}, "error_in_%": {"Cr and Rh at 400 eV": -151.2, "Cr_pv and Rh_pv at 400 eV": 13.2, "Cr_sv_GW and Rh_sv_GW at 900 eV": 11.4}}, {"distance_Å": 1.5, "all_electrons_eV": 0.624, "VASP_eV": {"Cr and Rh at 400 eV": -3.588, "Cr_pv and Rh_pv at 400 eV": 1.931, "Cr_sv_GW and Rh_sv_GW at 900 eV": 0.891}}, {"distance_Å": 1.6, "all_electrons_eV": -2.391, "VASP_eV": {"Cr and Rh at 400 eV": -4.248, "Cr_pv and Rh_pv at 400 eV": -1.195, "Cr_sv_GW and Rh_sv_GW at 900 eV": -2.263}}, {"distance_Å": 1.8, "all_electrons_eV": -4.769, "VASP_eV": {"Cr and Rh at 400 eV": -5.164, "Cr_pv and Rh_pv at 400 eV": -4.267, "Cr_sv_GW and Rh_sv_GW at 900 eV": -4.709}}, {"distance_Å": 2.0, "all_electrons_eV": -4.985, "VASP_eV": {"Cr and Rh at 400 eV": -5.12, "Cr_pv and Rh_pv at 400 eV": -4.855, "Cr_sv_GW and Rh_sv_GW at 900 eV": -4.942}}, {"distance_Å": 2.2, "all_electrons_eV": -4.415, "VASP_eV": {"Cr and Rh at 400 eV": -4.476, "Cr_pv and Rh_pv at 400 eV": -4.372, "Cr_sv_GW and Rh_sv_GW at 900 eV": -4.377}}]}, "notes_on_the_results": {"doubts": ["At 1.6, 1.8, 2 Å a coupled-cluster amplitude is over 0.25, so one determinant describes the pair poorly, and MP2 and CCSD(T) are less sure there.", "At 1.3, 1.4, 1.5 Å MP2 is over 1.5 eV and over 10% from CCSD(T), so its second order isn't enough there."]}, "run_times": ["a free atom's levels in PySCF, in r²SCAN and then Hartree–Fock, to choose its frozen core, 2 runs (1 atoms): 7 to 23 s each on 16 vCPUs (AMD EPYC).", "all-electron runs of a free atom in PySCF: a search of its configurations in r²SCAN, and then LDA, PBE0, ωB97M-V, Hartree–Fock, MP2 and CCSD(T), 2 runs (1 atoms): 36 to 159 s each on 16 vCPUs (AMD EPYC, Intel Xeon).", "all-electron runs of the pair at each distance in PySCF: a search of its configurations in r²SCAN, and then LDA, PBE0, ωB97M-V, Hartree–Fock, MP2 and CCSD(T) (2 atoms): 9,115 s on 32 vCPUs (AMD EPYC).", "a search of the pair's configurations, in all-electron Hartree–Fock in PySCF (2 atoms): 1,574 s on 16 vCPUs (AMD EPYC).", "all-electron runs of a free atom in PySCF, from each high-spin filling of its s and d orbitals: r²SCAN, LDA, PBE0, ωB97M-V, Hartree–Fock, MP2 and CCSD(T), 2 runs (1 atoms): 90 to 159 s each on 16 vCPUs (AMD EPYC).", "all-electron r²SCAN single points without spin in PySCF, of the pair and its atoms (2 atoms): 219 s on 16 vCPUs (AMD EPYC)."]}